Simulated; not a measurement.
{"formula": "Mg2NiO4", "space_group": "Imma", "property": "surface energy and band edges", "of": {"face": "(1 2 1)", "terminations": ["2 O, with O at 0.16 Å beneath it as cut", "Ni, with 2 O at 0.48 Å beneath it as cut"]}, "method": {"name": "r²SCAN+U (U = 2.4 eV on Ni) on a slab", "program": "dft"}, "notes": ["The cut breaks 10.6 Mg–O (2.00 to 2.04 Å) and 8.8 Ni–O (1.87 to 1.91 Å) bonds per nm², for the two new faces together.", "The slab's two sides differ, so its energy and stress are their means, and any pair of numbers is in the order of the terminations.", "With a U, the d or f electrons at a face may have several states, and no other was sought.", "The slab is bare and stoichiometric. A learned potential (PET-OMat) chose its cut.", "The remaining notes are on the crystal's structure and ground state.", "In a compound of low-spin Fe, Co or Ni without moments, the gap in r²SCAN+U can be too wide as well as too narrow."], "caution": "Some of these results are doubtful; see the notes after them.", "structure": {"cell": {"a": 5.778, "b": 5.806, "c": 8.367}, "sites": [["Mg", "4a", 0, 0, 0], ["Mg", "4e", 0, 0.25, 0.6069], ["Ni", "4c", 0.25, 0.25, 0.25], ["O", "8h", 0, 0.0339, 0.2494], ["O", "8i", 0.2349, 0.25, 0.0271]], "relaxed_in": "r²SCAN+U (U = 2.4 eV on Ni)", "starting_structure": "a guess, made by putting other elements into another crystal's structure, and relaxing or resizing it with learned potentials", "slab": {"atoms": 112, "thickness_A": 19.8, "surface_cell": {"a": 5.85, "b": 10.05, "gamma": 74.3}}}, "values": {"mean_surface_energy_J_per_m2": null, "ionisation_energy_eV": null, "electron_affinity_eV": null}, "ground_state": {"method": "r²SCAN+U", "program": "dft", "energy_above_hull_meV_per_atom": 95, "magnetic_order": "none"}, "notes_on_the_results": {"notes": ["As cut, the slab has an electric field inside, from a polar cut or from charge that passes between its sides, and it wasn't relaxed. Another termination of this face needn't have one. Such a field tilts a slab's levels, and makes its energy depend on its thickness. So its figures are unreliable, and none is given as a value."], "on_the_method": {"known_error": "None applies, since it gives no value."}}, "run_times": {"this_property": ["The learned potential PET-OMat, first guess at the structure, which DFT may not use (14 atoms): 10 s on 4 vCPUs (AMD EPYC).", "The learned potential PET-OMat, screening and relaxations of candidate slabs, 3 runs (at most 128 atoms): from 81 s (1 face) to 13 min (12 faces) on 16 vCPUs (AMD EPYC), summing to 17 min.", "r²SCAN+U single point, 14 runs: from 10 s (28 atoms, 144 k-points) to 5.9 min (112 atoms, 60 k-points, cell with vacuum) on 16 vCPUs (AMD EPYC), summing to 24 min.", "r²SCAN+U single point, 3 runs (14 atoms): from 24 s to 37 s (both of those: 225 k-points) on 4 vCPUs (AMD EPYC), summing to 94 s.", "r²SCAN+U relaxation in a fixed cell, 2 runs (9 k-points, cell with vacuum): 81 s (84 atoms, 10 steps) and 2.1 min (140 atoms, 6 steps) on 16 vCPUs (AMD EPYC).", "r²SCAN+U single point with band energies (140 atoms, 16 k-points, bands at 16 k-points, cell with vacuum): 4.0 min on 16 vCPUs (AMD EPYC).", "r²SCAN+U single point with band energies (14 atoms, 5×5×5 k-mesh, bands at 1 k-point): 13 s on 4 vCPUs (AMD EPYC).", "HSE06 single point with band energies (14 atoms, 5×5×5 k-mesh, bands at 4 k-points): 23 s on 16 vCPUs (AMD EPYC).", "HSE06 single point (84 atoms, 4 k-points, cell with vacuum): 2.1 min on 16 vCPUs (AMD EPYC).", "Together these used 14 vCPU-hours.", "These runs were for 5 cuts of its faces together."]}}